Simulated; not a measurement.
{"formula": "TlPuVO6", "space_group": "C2", "property": "orbital make-up of the electronic states", "method": {"name": "r²SCAN+U (U = 1 eV on Pu and 1 eV on V), with Löwdin's projections of the states", "program": "dft", "known_error": "We haven't tested it with a U on an f shell, and without a U another choice of orbitals often changes a share by 10 to 60% of itself, and typically moves a centre by 0.1 eV, or by 0.3 for an early metal's d and 0.7 for a metal's p."}, "notes": ["The DFT code projects the states on free atoms' orbitals, made orthogonal by Löwdin's method, and our own script averages over energy, so counts and shares are approximate.", "A shell's centre is the mean energy of the middle 80% of its filled states, over all its element's atoms, and its marks are the means around their 10% and 90% points. Its count includes its share of the bonds, so a formally empty shell has one too.", "What a shell has below the lowest energy that is counted, as in the 2s bands of N, O and F, is left out, so its count can be short.", "Energies are from the valence-band top, and states are counted down to −12 eV, or −17 for Tl 6s. A shell may have gaps between its marks, so its centre is a mean and needn't be a level. Weight in a distant band can pull a mark far out, and the centre too.", "The U lowers the filled states of the shell that it acts on and raises the empty ones, so these figures depend on its size.", "In reality the 5f states of Pu are much changed by spin–orbit coupling and by correlation, which are left out, so their figures are only a rough guide.", "The shares of the highest filled and the lowest empty state are means over any states that are degenerate with them. Those within 0.3 eV can differ, since a flatter band nearby can outweigh that state.", "The rest of the states lies in shells that aren't named, such as most elements' outer s, or in no orbital, as between the atoms. Most metals' empty p shells aren't projected on, so their neighbours' counts and shares take in part of that weight.", "The d shell of Pu is wide enough to take in part of the neighbours' states, so its weight in the filled states can be too high.", "These states are calculated without spin–orbit coupling, which would split Tl 6p.", "The remaining notes are on the crystal's structure and ground state.", "r²SCAN+U can choose the wrong magnetic order, or give one to a crystal that really has none."], "caution": "The crystal's structure or ground state is in some doubt; see the notes after the results.", "structure": {"cell": {"a": 5.023, "b": 11.214, "c": 5.883, "beta": 95.92}, "sites": [["Tl", "2a", 0, 0, 0], ["Pu", "2b", 0, 0.7179, 0.5], ["V", "2b", 0, 0.4401, 0.5], ["O", "4c", 0.1421, 0.5402, 0.3324], ["O", "4c", 0.2463, 0.7192, 0.7345], ["O", "4c", 0.2495, 0.8581, 0.3468]], "relaxed_in": "r²SCAN+U (U = 1 eV on Pu and 1 eV on V)", "starting_structure": "a calculated one from the Alexandria database"}, "values": {"filled_shells": {"Tl 6s": {"electrons_per_atom": 1.9, "centre_eV": -2.16, "lower_mark_eV": -4.5, "upper_mark_eV": -0.1}, "Tl 6p": {"electrons_per_atom": 0.4, "centre_eV": -2.66, "lower_mark_eV": -4.0, "upper_mark_eV": -0.9}, "Pu 6d": {"electrons_per_atom": 1.5, "centre_eV": -3.61, "lower_mark_eV": -4.5, "upper_mark_eV": -2.0}, "Pu 5f": {"electrons_per_atom": 4.8, "centre_eV": -1.9, "lower_mark_eV": -3.4, "upper_mark_eV": -0.5}, "V 3d": {"electrons_per_atom": 2.9, "centre_eV": -3.13, "lower_mark_eV": -4.2, "upper_mark_eV": -1.9}, "O 2p": {"electrons_per_atom": 4.5, "centre_eV": -2.47, "lower_mark_eV": -4.0, "upper_mark_eV": -0.7}}, "shares_within_0.3_eV_of_the_valence_band_top_percent": {"O 2p": 56, "Tl 6s": 29, "Pu 5f": 8, "V 3d": 2, "Pu 6d": 1, "Tl 6p": 1, "the rest": 4}, "shares_within_0.3_eV_of_the_conduction_band_bottom_percent": {"Pu 5f": 89, "O 2p": 6, "V 3d": 3, "the rest": 2}, "shares_of_the_highest_filled_state_percent": {"O 2p": 65, "Tl 6s": 26, "Pu 5f": 3, "V 3d": 2, "the rest": 3}, "shares_of_the_lowest_empty_state_percent": {"Pu 5f": 89, "O 2p": 4, "V 3d": 4, "Tl 6p": 1, "the rest": 2}, "other_spins_edge_below_the_valence_band_top_eV": 0.01, "other_spins_edge_above_the_conduction_band_bottom_eV": 0.38, "top_and_bottom_have_opposite_spins": true}, "ground_state": {"method": "r²SCAN+U", "program": "dft", "energy_above_hull_meV_per_atom": 90, "magnetic_order": "ferromagnetic", "kind_of_order_is_decided_in_this_method": false}, "notes_on_the_results": {"notes": ["The remaining notes are on the crystal's structure and ground state.", "The ground state's moments on plutonium are the spins alone, without the orbital moments that spin–orbit coupling brings. The real moments on plutonium, and their order, may be quite different, or they may vanish.", "The magnetic order is undecided, since the lowest states are too close to rank with confidence.", "The electrons with a U may settle in several states, and this is the lowest that a search found in this cell."]}, "run_times": {"this_property": ["r²SCAN+U single point with density of states (9 atoms, 180 k-points, 1,440-point k-mesh for the density of states, spin-polarised): 2.0 min on 16 vCPUs (Intel Xeon)."]}}